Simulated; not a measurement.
{"formula": "Ba2GaTiS5", "space_group": "Cmc2_1", "property": "band gap and magnetic moments under pressure", "method": {"name": "r²SCAN+rVV10, from cells of slightly less and more volume with the shape and atoms relaxed, at 0 K", "program": "dft", "known_error": "In our tests of r²SCAN on nine mostly stiff crystals without moments, the gap's dE/d ln V was on average 1.0 eV from the measured one and its dE/dP 7 meV per GPa, though a soft crystal's error per GPa can be many times that, and those tests say nothing of a magnet's slopes."}, "notes": ["The remaining notes are on the crystal's structure and ground state.", "Without a U, the gap in r²SCAN+rVV10 of a compound with moments on an open d shell can be several times too narrow.", "r²SCAN+rVV10 can choose the wrong magnetic order, or give one to a crystal that really has none."], "caution": "Some of these results are doubtful; see the notes after them.", "values": {"gap_slope_with_pressure_meV_per_GPa": -12.3, "gap_slope_with_log_volume_eV": 0.61, "least_direct_gap_slope_with_log_volume_eV": 0.82, "log_moment_slope_with_log_volume": 0.16, "hydrostatic_bulk_modulus_GPa": 49.4}, "structure": {"cell": {"a": 3.944, "b": 17.7, "c": 12.508}, "sites": [["Ba", "4a", 0, 0.1211, 0], ["Ba", "4a", 0, 0.1352, 0.3802], ["Ga", "4a", 0, 0.4374, 0.2514], ["Ti", "4a", 0, 0.2118, 0.6675], ["S", "4a", 0, 0.0555, 0.6495], ["S", "4a", 0, 0.294, 0.0446], ["S", "4a", 0, 0.3122, 0.3061], ["S", "4a", 0, 0.343, 0.6859], ["S", "4a", 0, 0.5005, 0.4048]], "relaxed_in": "r²SCAN+rVV10", "starting_structure": "a calculated one from the Alexandria database"}, "ground_state": {"method": "r²SCAN+rVV10", "program": "dft", "energy_above_hull_meV_per_atom": 46, "band_gap_eV": 0.63, "magnetic_order": "antiferromagnetic"}, "notes_on_the_results": {"notes": ["With 2% less and more volume (steps of 0.02 in ln V), and the shape and atoms relaxed, in the same magnetic order, the pressure changes by +1.04 and −0.94 GPa, which is a bulk modulus of 49.4 GPa. Each 1% of volume changes a by 0.22%, b by 0.45% and c by 0.33%.", "The r²SCAN+rVV10 gap changes by −11 meV when squeezed and by +13 meV when stretched, so dE/d ln V is 0.61 eV and dE/dP is −12.3 meV per GPa.", "The least direct gap changes by −16 meV when squeezed and by +17 meV when stretched, so its dE/d ln V is 0.82 eV and its dE/dP is −16.6 meV per GPa.", "The integral of the spin density's size, which is 0.14 μB per atom, changes by −0.33% when squeezed and by +0.32% when stretched, so d ln m/d ln V is 0.16.", "A slope of under 1 eV in the volume is within the method's error, so even its sign is unsure."]}, "run_times": {"this_property": ["r²SCAN+rVV10 relaxation in a fixed cell, 6 runs (18 atoms, 120 k-points, spin-polarised): from 63 s (3 steps) to 2.3 min (6 steps) on 16 vCPUs (AMD EPYC), summing to 9.9 min.", "r²SCAN+rVV10 single point with band energies, 3 runs (18 atoms, 120 k-points, bands at 75 k-points, spin-polarised): 53 to 61 s each on 16 vCPUs (AMD EPYC), summing to 2.8 min.", "Together these used 3.4 vCPU-hours."]}}